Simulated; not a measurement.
{"formula": "Ni2SiO4", "space_group": "Pnma", "property": "band gap", "method": {"name": "HSE06, without phonons or spin–orbit coupling", "program": "dft", "known_error": "In our tests on 44 magnetic insulators of 3d metals, HSE06 missed the measured gap, mostly an edge of absorption, by 0.7 eV on average, and was usually too wide."}, "notes": ["Whether the gap is direct is judged in the zone of the magnetic cell, which is twice as large as the crystal's primitive cell and folds its bands.", "Excitations within a partly filled d shell can absorb light far below this gap.", "The remaining notes are on the crystal's structure and ground state.", "r²SCAN+U can choose the wrong magnetic order, or give one to a crystal that really has none."], "structure": {"cell": {"a": 10.139, "b": 5.92, "c": 4.735}, "sites": [["Ni", "4a", 0, 0, 0], ["Ni", "4c", 0.2268, 0.25, 0.4928], ["Si", "4c", 0.4058, 0.25, 0.9267], ["O", "4c", 0.055, 0.25, 0.7171], ["O", "4c", 0.4065, 0.25, 0.2683], ["O", "8d", 0.163, 0.5301, 0.2744]], "relaxed_in": "r²SCAN+U (U = 2.4 eV on Ni)", "starting_structure": "a measured one from the Crystallography Open Database"}, "values": {"band_gap_eV": 5.12, "gap_type": "indirect", "least_direct_gap_eV": 5.16, "sizes_of_the_largest_moments_within_atomic_spheres_μB": {"Ni": 1.73, "O": 0.1}}, "measured": ["Measured: ordered moment 2.03 μB (for Ni, 2 K, neutron powder diffraction)."], "ground_state": {"method": "r²SCAN+U", "program": "dft", "energy_above_hull_meV_per_atom": 0, "band_gap_eV": 3.88, "magnetic_order": "antiferromagnetic"}, "run_times": {"this_property": ["HSE06 single point with band energies (56 atoms, 8 k-points, bands at 3 k-points, spin-polarised): 9.3 min on 32 vCPUs (AMD EPYC)."]}}